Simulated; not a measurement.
{"formula": "LiMnBO3", "space_group": "P-6", "property": "magnetic ordering temperature, exchange couplings and magnons", "method": {"name": "r²SCAN+U (U = 1.7 eV on Mn) fit to collinear orders' energies, with a classical Monte Carlo", "program": "The DFT code and UppASD 6.0.2", "known_error": "On oxides and fluorides with a U it was mostly too low, and came within a quarter of the measured ordering temperature for 7 of 9 in our first test but only 1 of 11 in a second, where it gave 0.1 to 2 times the measured one, and it was far too high for a ferromagnetic iodide."}, "notes": ["These values belong to the calculated collinear order, which may well not be the real one, and another order would have others.", "The couplings are from the energies of collinear orders, with the relaxed crystal held. 14 runs were made, in cells of up to 36 atoms. The k-meshes have 30 to 72 points.", "The model leaves out anisotropy, which can hold a collinear order against a small gain.", "The Curie–Weiss temperature is much rougher than an ordering temperature, and can have the wrong sign where couplings compete.", "A coupling's neighbours are the number of such pairs that an atom of its first site has, on average.", "With the same couplings, quantum spins S would have mean-field and Curie–Weiss temperatures (S + 1)/S times as large as these classical ones.", "With a U the couplings and magnons may still be too strong. Classical spins order too low, which can hide that in the temperature.", "The remaining notes are on the crystal's structure and ground state.", "In our tests on oxides of divalent Mn or Ni, the gap in r²SCAN with a U was mostly too narrow, by up to 1.8 eV.", "r²SCAN+U can choose the wrong magnetic order, or give one to a crystal that really has none."], "caution": "Some of these results are doubtful; see the notes after them.", "structure": {"cell": {"a": 8.17, "c": 3.132}, "sites": [["Li", "3j", 0.3666, 0.049, 0], ["Mn", "3k", 0.0369, 0.6927, 0.5], ["B", "1a", 0, 0, 0], ["B", "1c", "1/3", "2/3", 0], ["B", "1f", "2/3", "1/3", 0.5], ["O", "3j", 0.0894, 0.8949, 0], ["O", "3j", 0.1388, 0.5833, 0], ["O", "3k", 0.4724, 0.2165, 0.5]], "relaxed_in": "r²SCAN+U (U = 1.7 eV on Mn)", "starting_structure": "a measured one from the Crystallography Open Database"}, "values": {"neel_temperature_K": null, "mean_field_temperature_K": null, "curie_weiss_temperature_K": -64, "model_keeps_the_order": false, "magnon_bandwidth_meV": null, "mean_spins_with_what_they_induce_μB": {"Mn": 5.0}, "chief_couplings": [{"pair": "Mn–Mn", "distance_Å": 3.13, "neighbours": 2, "spins": "opposed", "J_meV": -4.99}, {"pair": "Mn–Mn", "distance_Å": 4.39, "neighbours": 2, "spins": "parallel", "J_meV": -0.19}, {"pair": "Mn–Mn", "distance_Å": 4.63, "neighbours": 2, "spins": "67% opposed", "J_meV": -0.55}, {"pair": "Mn–Mn", "distance_Å": 5.16, "neighbours": 2, "spins": "67% opposed", "J_meV": -0.64}, {"pair": "Mn–Mn", "distance_Å": 5.39, "neighbours": 4, "spins": "opposed", "J_meV": -0.86}, {"pair": "Mn–Mn", "distance_Å": 5.59, "neighbours": 4, "spins": "33% opposed", "J_meV": -0.11}, {"pair": "Mn–Mn", "distance_Å": 6.04, "neighbours": 4, "spins": "33% opposed", "J_meV": -0.01}]}, "measured": ["The measured magnetic order is antiferromagnetic, in a chiral pattern with a √3a, 2c magnetic cell, by neutron diffraction, at low temperature (Li et al., Physical Review B, 2002).", "The measured Néel temperature is 28.5 K, by neutron diffraction (Li et al., Physical Review B, 2002).", "A real order can be non-collinear, or repeat over a longer distance than any of the few arrangements that are calculated."], "ground_state": {"method": "r²SCAN+U", "program": "dft", "energy_above_hull_meV_per_atom": 0, "magnetic_order": "antiferromagnetic"}, "notes_on_the_results": {"notes": ["They are fitted to E = −Σ J e·e over pairs of unit vectors, so a positive J favours parallel spins. There are 7 couplings, out to 6.0 Å, which take in those of longer bonds. The fit misses the energies by 0.01 meV per spin, where those energies span 15 meV per spin.", "All of one atom's couplings add up to: Mn +13.7 meV. In such a sum each counts as positive where it favours this order. In the model, parallel spins lie 15 meV per spin above this order, with the structure held.", "Cooled in UppASD, the model ends in a spiral or canted state, 0.16 meV per spin below this order. That gain is 2.2% of the cooled state's energy. In that state the Mn–Mn pairs at 4.63 Å that are parallel in this order have a mean cosine of −0.50, and the Mn–Mn pairs at 5.16 Å that are parallel in this order have a mean cosine of −0.50.", "In a classical Monte Carlo (UppASD) the cooled state orders at 27 K, against 54 K in mean field. Since that state isn't the collinear order that was calculated, neither of its temperatures is given as a value."]}, "run_times": {"this_property": ["r²SCAN+U single point, 10 runs (36 atoms, spin-polarised): from 12 s (36 k-points) to 21 s (30 k-points) on 16 vCPUs (AMD EPYC), summing to 2.5 min.", "r²SCAN+U single point, 4 runs (spin-polarised): from 17 s (18 atoms, 72 k-points) to 28 s (36 atoms, 36 k-points) on 4 vCPUs (AMD EPYC), summing to 95 s.", "UppASD, classical Heisenberg Monte Carlo temperature scan with the model's ground state (6 spins and 60 couplings per cell, supercells of some thousands of spins): 35 s on 16 vCPUs (AMD EPYC).", "Together these used 56 vCPU-minutes."]}}